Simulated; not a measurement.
{"material": "amorphous Sc₀.₈Zn₀.₂O₁.₄ on GaN", "family": "amorphous insulators on GaN and silicon carbide", "design": {"channel": "GaN", "host": "Sc", "guest": "Zn", "share": 0.2, "nitrogen": 0}, "what": "one cell of amorphous Sc₀.₈Zn₀.₂O₁.₄", "formula": "Sc36Zn9O63", "method": "Quenched from the melt with the learned potential PET-MAD, which also gave the vibrations, and relaxed with its cell in r²SCAN (our DFT code). The gap with vibrations is from one snapshot, so its difference from the gap at rest is noisy. A gap is at Γ. It passes over one filled level for every 20 anions, and up to as many empty ones that are spread over fewer than ten atoms. Our DFT code is version 0.2.0, and VASP is version 6.6.1, in our patched build r10. PET-MAD gives forces in two ways, as the gradient of its energy and by a quicker direct prediction, which needn't agree with it. This cell was quenched with the gradient, and the glasses in the method's own check against measurements with the direct forces. The optical permittivity is from r²SCAN in VASP.", "check_against_measurements": {"summary": "Barriers for holes were compared with 18 photoemission values from three groups, mostly of simple oxides on GaN. A change of insulator within one group's values was 0.63 eV off, against 1.03 eV for predicting no change, but among the metal oxides alone it was hardly better than predicting no change. Barriers for electrons failed the same check (1.6 eV off, no better than no change), and oxynitrides, the interface's own dipole and the other properties are unchecked.", "properties": {"barrier for holes": {"bar": "missed, with an error in a change of 0.63 eV, where 0.5 was allowed and predicting no change gives 1.03", "least_change_taken_as_resolved": "0.65 eV"}}, "failed": {"barrier for electrons": "an error in a change of 1.63 eV, against a bar of 0.50 and 1.60 for predicting no change"}}, "known_limit": "Against 12 measured cases on GaN and SiC, ten of this method's conduction edges were within about 0.8 eV, as often high as low. MgO's was about 3 eV too low, and that of an oxide of Al and Ti 1.5 eV too high. So a change in the barrier for electrons between insulators was no better than predicting none.", "caveats": ["By our own rule, a cell is partly crystallised if its cations' strongest Bragg peak is over half a perfect crystal's. Glassy ones have 0.15 to 0.4 of it, and some lie between.", "The hybrid's gaps of these glasses can miss those of real films by about 2 eV either way. Silica's is 9.9 eV against a measured 8.9 (Afanas'ev and Stesmans, 2000), and MgO's barriers on GaN are 2.3 eV for holes and 0.1 for electrons, against a measured 1.2 and 2.8 (Supardan and colleagues, 2019)."], "quench_ps": 13.8, "partly_crystallised": false, "density_g_cm3": 4.086, "optical_permittivity_zz": 4.248, "gap_ev": {"r2scan": 3.893, "hse06": 5.07, "dielectric_dependent_pbe0": 5.675, "dielectric_dependent_pbe0_with_vibrations": 5.414}, "cations": {"Sc": {"anions_around": 5.917, "median_bond_angstrom": 2.117}, "Zn": {"anions_around": 4.222, "median_bond_angstrom": 1.992}}, "largest_force_left_ev_angstrom": 0.04, "structure_from_learned_potential": {"lattice_angstrom": [[10.983, 0.0, 0.0], [0.0, 10.983, 0.0], [0.0, 0.0, 10.983]], "sites_fractional": [["O", 0.1552, 0.4525, 0.853], ["O", 0.1352, 0.8699, 0.0005], ["O", 0.5307, 0.974, 0.3846], ["Zn", 0.6611, 0.4144, 0.9897], ["O", 0.6618, 0.0011, 0.8588], ["O", 0.7747, 0.8932, 0.3604], ["Sc", 0.8599, 0.5242, 0.4748], ["Sc", 0.0528, 0.0436, 0.9702], ["Sc", 0.6879, 0.0134, 0.4947], ["O", 0.6206, 0.3571, 0.2671], ["Sc", 0.8674, 0.7398, 0.2881], ["O", 0.4832, 0.1877, 0.8489], ["O", 0.4503, 0.2823, 0.4382], ["Sc", 0.8229, 0.651, 0.9963], ["Sc", 0.781, 0.9329, 0.0053], ["O", 0.2027, 0.8352, 0.54], ["Sc", 0.3931, 0.3496, 0.8656], ["Zn", 0.0163, 0.1977, 0.1702], ["O", 0.5168, 0.6791, 0.7115], ["O", 0.4492, 0.1668, 0.1618], ["Sc", 0.5654, 0.5007, 0.7131], ["Sc", 0.3403, 0.7434, 0.6532], ["Sc", 0.6123, 0.7003, 0.5451], ["Zn", 0.8615, 0.2903, 0.976], ["O", 0.0173, 0.8649, 0.2889], ["O", 0.194, 0.3422, 0.5873], ["Sc", 0.0921, 0.2273, 0.7386], ["O", 0.2623, 0.3843, 0.3326], ["O", 0.5206, 0.7382, 0.2404], ["O", 0.6609, 0.5697, 0.0883], ["Sc", 0.5731, 0.8251, 0.8134], ["O", 0.9236, 0.9485, 0.8821], ["O", 0.1145, 0.4575, 0.1027], ["O", 0.7294, 0.6607, 0.4062], ["Sc", 0.9796, 0.4831, 0.2272], ["O", 0.6524, 0.0038, 0.1155], ["Sc", 0.1691, 0.3155, 0.9956], ["O", 0.5214, 0.4854, 0.9014], ["O", 0.2731, 0.9063, 0.2241], ["Sc", 0.1239, 0.6827, 0.4709], ["O", 0.798, 0.0929, 0.6511], ["O", 0.3341, 0.0757, 0.6313], ["O", 0.6687, 0.3438, 0.7168], ["Sc", 0.443, 0.3207, 0.2521], ["Sc", 0.8133, 0.9323, 0.7332], ["Sc", 0.1221, 0.4856, 0.6741], ["Sc", 0.3401, 0.0683, 0.8105], ["O", 0.1449, 0.0153, 0.7824], ["O", 0.2143, 0.7179, 0.8119], ["O", 0.9674, 0.3568, 0.6886], ["Sc", 0.1743, 0.0111, 0.5857], ["O", 0.8238, 0.4697, 0.9241], ["Sc", 0.5505, 0.114, 0.0163], ["Sc", 0.6278, 0.8847, 0.2454], ["O", 0.7788, 0.3531, 0.4902], ["O", 0.2693, 0.661, 0.0602], ["O", 0.9854, 0.6575, 0.117], ["Zn", 0.8861, 0.6757, 0.7065], ["O", 0.9914, 0.3733, 0.3796], ["O", 0.2293, 0.6736, 0.3071], ["O", 0.7792, 0.132, 0.3753], ["O", 0.0481, 0.148, 0.5746], ["Sc", 0.7886, 0.3063, 0.3076], ["Sc", 0.4252, 0.1039, 0.4773], ["O", 0.8992, 0.3186, 0.1502], ["O", 0.4901, 0.7601, 0.9644], ["O", 0.5783, 0.1362, 0.5826], ["O", 0.6739, 0.8639, 0.6254], ["O", 0.4069, 0.4118, 0.6964], ["Zn", 0.8224, 0.4308, 0.7501], ["O", 0.1642, 0.1494, 0.0904], ["Sc", 0.646, 0.1676, 0.7548], ["Sc", 0.1302, 0.2635, 0.4291], ["O", 0.2476, 0.2304, 0.8456], ["O", 0.6897, 0.2401, 0.9676], ["Zn", 0.1512, 0.9939, 0.3165], ["O", 0.2449, 0.0951, 0.4226], ["O", 0.3346, 0.3795, 0.0449], ["O", 0.4434, 0.7569, 0.4986], ["Zn", 0.3144, 0.0585, 0.1337], ["Sc", 0.1199, 0.5962, 0.9547], ["O", 0.2495, 0.5863, 0.5703], ["O", 0.0022, 0.5922, 0.5897], ["Sc", 0.3201, 0.8214, 0.942], ["O", 0.8077, 0.4994, 0.2792], ["Sc", 0.6285, 0.5494, 0.274], ["O", 0.3934, 0.8813, 0.7733], ["O", 0.916, 0.0436, 0.1029], ["O", 0.9741, 0.6704, 0.8673], ["O", 0.952, 0.8368, 0.6656], ["O", 0.381, 0.999, 0.9809], ["Sc", 0.2676, 0.5142, 0.198], ["Sc", 0.8895, 0.0164, 0.2836], ["Sc", 0.4837, 0.6027, 0.0449], ["Sc", 0.0633, 0.8318, 0.8109], ["O", 0.7789, 0.7948, 0.1332], ["Sc", 0.3794, 0.7908, 0.3367], ["O", 0.9865, 0.623, 0.3626], ["Zn", 0.8832, 0.2277, 0.5673], ["O", 0.0089, 0.2198, 0.9101], ["O", 0.5387, 0.5079, 0.518], ["O", 0.7544, 0.5763, 0.6474], ["Zn", 0.6075, 0.324, 0.5235], ["Sc", 0.3577, 0.4319, 0.5208], ["O", 0.7464, 0.7764, 0.8805], ["Sc", 0.1338, 0.7789, 0.1662], ["O", 0.0314, 0.1251, 0.3258], ["O", 0.4484, 0.5115, 0.2129]]}, "structure_after_r2scan": {"lattice_angstrom": [[11.054, -0.048, 0.151], [-0.048, 11.144, -0.174], [0.151, -0.174, 10.61]], "sites_fractional": [["O", 0.1411, 0.444, 0.8574], ["O", 0.1314, 0.8659, 0.9956], ["O", 0.5246, 0.9726, 0.3833], ["Zn", 0.6566, 0.4074, 0.0193], ["O", 0.6626, 0.999, 0.858], ["O", 0.7776, 0.8946, 0.3754], ["Sc", 0.8977, 0.4746, 0.5082], ["Sc", 0.0558, 0.0454, 0.9558], ["Sc", 0.6788, 0.0127, 0.4923], ["O", 0.6171, 0.353, 0.2037], ["Sc", 0.8619, 0.7408, 0.2977], ["O", 0.486, 0.1829, 0.8552], ["O", 0.467, 0.2913, 0.4271], ["Sc", 0.8145, 0.6569, 0.0022], ["Sc", 0.7835, 0.9347, 0.0001], ["O", 0.2209, 0.8465, 0.518], ["Sc", 0.4052, 0.3455, 0.8693], ["Zn", 0.0091, 0.1933, 0.1784], ["O", 0.5202, 0.6825, 0.7004], ["O", 0.4455, 0.1562, 0.1712], ["Sc", 0.5628, 0.5122, 0.7233], ["Sc", 0.3555, 0.7579, 0.6333], ["Sc", 0.6213, 0.6997, 0.5339], ["Zn", 0.8619, 0.2854, 0.9755], ["O", 0.0103, 0.8647, 0.2948], ["O", 0.2014, 0.3655, 0.5914], ["Sc", 0.0942, 0.2822, 0.7352], ["O", 0.2723, 0.3845, 0.3356], ["O", 0.4782, 0.7651, 0.2057], ["O", 0.6646, 0.5875, 0.1057], ["Sc", 0.5776, 0.8302, 0.8071], ["O", 0.9289, 0.9459, 0.8677], ["O", 0.1112, 0.4502, 0.1178], ["O", 0.6845, 0.695, 0.3518], ["Sc", 0.9633, 0.4811, 0.2384], ["O", 0.6486, 0.9896, 0.1195], ["Sc", 0.1722, 0.3081, 0.0032], ["O", 0.5285, 0.4832, 0.9163], ["O", 0.2554, 0.9104, 0.2243], ["Sc", 0.1119, 0.6924, 0.4811], ["O", 0.7985, 0.0799, 0.6431], ["O", 0.3401, 0.0789, 0.6247], ["O", 0.6506, 0.3477, 0.7195], ["Sc", 0.4339, 0.323, 0.2308], ["Sc", 0.8242, 0.9189, 0.7161], ["Sc", 0.1924, 0.5316, 0.696], ["Sc", 0.3434, 0.0681, 0.8099], ["O", 0.1619, 0.9922, 0.7848], ["O", 0.222, 0.7086, 0.7868], ["O", 0.939, 0.3591, 0.6717], ["Sc", 0.1809, 0.0185, 0.5891], ["O", 0.8189, 0.4661, 0.9412], ["Sc", 0.552, 0.0995, 0.0222], ["Sc", 0.6229, 0.8624, 0.2496], ["O", 0.7838, 0.3206, 0.4864], ["O", 0.2475, 0.6551, 0.0568], ["O", 0.971, 0.644, 0.1312], ["Zn", 0.8996, 0.6606, 0.7084], ["O", 0.0145, 0.3837, 0.3863], ["O", 0.212, 0.6789, 0.3072], ["O", 0.7533, 0.1221, 0.3515], ["O", 0.0645, 0.1612, 0.5903], ["Sc", 0.7628, 0.2921, 0.2946], ["Sc", 0.4291, 0.1135, 0.4628], ["O", 0.8955, 0.3152, 0.1577], ["O", 0.482, 0.7533, 0.9481], ["O", 0.5751, 0.1389, 0.5856], ["O", 0.6753, 0.8595, 0.623], ["O", 0.3956, 0.4426, 0.7044], ["Zn", 0.8059, 0.4276, 0.7644], ["O", 0.1598, 0.1469, 0.094], ["Sc", 0.6533, 0.1661, 0.7629], ["Sc", 0.1438, 0.2706, 0.4358], ["O", 0.2529, 0.2348, 0.842], ["O", 0.6959, 0.2306, 0.9575], ["Zn", 0.1355, 0.0013, 0.3222], ["O", 0.2469, 0.1078, 0.4118], ["O", 0.3379, 0.3678, 0.055], ["O", 0.4622, 0.7602, 0.4804], ["Zn", 0.3079, 0.0558, 0.1385], ["Sc", 0.0957, 0.5793, 0.9781], ["O", 0.2748, 0.6033, 0.5438], ["O", 0.0394, 0.5791, 0.6148], ["Sc", 0.3196, 0.8193, 0.9325], ["O", 0.7953, 0.4783, 0.3213], ["Sc", 0.6237, 0.5337, 0.2931], ["O", 0.4015, 0.8861, 0.7655], ["O", 0.916, 0.0465, 0.0953], ["O", 0.9734, 0.6713, 0.8769], ["O", 0.967, 0.8184, 0.6483], ["O", 0.3811, 0.9934, 0.9816], ["Sc", 0.2625, 0.5224, 0.2079], ["Sc", 0.8788, 0.0109, 0.2793], ["Sc", 0.4936, 0.6234, 0.0648], ["Sc", 0.069, 0.8211, 0.8095], ["O", 0.7922, 0.805, 0.1319], ["Sc", 0.359, 0.8046, 0.341], ["O", 0.9636, 0.6241, 0.3913], ["Zn", 0.8912, 0.2077, 0.5664], ["O", 0.0141, 0.2227, 0.9076], ["O", 0.5542, 0.5105, 0.4996], ["O", 0.7647, 0.5711, 0.6426], ["Zn", 0.6138, 0.3154, 0.5348], ["Sc", 0.3714, 0.4417, 0.5051], ["O", 0.7474, 0.7769, 0.8754], ["Sc", 0.1286, 0.7832, 0.1664], ["O", 0.013, 0.126, 0.3414], ["O", 0.4436, 0.5223, 0.2254]]}, "run_times": ["r²SCAN and HSE06 on the channel's crystal in our DFT code (4 atoms): 11 s on 16 vCPUs (Intel Xeon).", "melt and quench of the insulator on the channel with PET-MAD, 10 runs (297 atoms): 1,403 to 1,915 s each on 16 vCPUs (AMD EPYC).", "r²SCAN relaxation of the stack in our DFT code, 10 runs (387 atoms): 379 to 889 s each on 16 vCPUs (Intel Xeon).", "melt, quench and vibrations of the glass with PET-MAD, on its energy's gradient, 6 runs (108 atoms): 2,308 to 2,573 s each on 4 vCPUs (Intel Xeon).", "r²SCAN relaxation of the glass in our DFT code, 6 runs (108 atoms): 99 to 615 s each on 16 vCPUs (AMD EPYC, Intel Xeon).", "levels of the glass in our DFT code, once with HSE06 and twice with dielectric-dependent PBE0, 6 runs (108 atoms): 264 to 741 s each on 16 vCPUs (AMD EPYC, Intel Xeon)."]}